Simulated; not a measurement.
{"formula": "Sc4Pd3Ga", "space_group": "R-3m", "property": "vacancy", "of": {"defect": "Ga vacancy", "charge": 0}, "method": {"name": "r²SCAN supercell, relaxed in a fixed cell", "program": "dft", "known_error": "In 25 pure metals the vacancy's energy was 0.3 eV from the measured one on average and up to 1.1 eV off; no alloy or metallic compound was checked, and of magnetic compounds only two oxides, whose O vacancies were 0.3 and 0.9 eV too high."}, "notes": ["It is in a supercell of 48 atoms that repeats every 9.4 Å.", "In the compound the chemical potential of Ga is at most its element's, and wherever it is lower, the vacancy costs less by as much."], "values": {"formation_energy_with_its_atom_put_in_its_element_eV": 1.98, "the_same_with_no_atom_moved_eV": 2.19, "element_as": "α-Ga (space group Cmce)", "change_of_net_moment_muB": 0.0}, "structure": {"cell": {"a": 4.678, "c": 22.955}, "sites": [["Sc", "6c", 0, 0, 0.1224], ["Sc", "6c", 0, 0, 0.3732], ["Pd", "3a", 0, 0, 0], ["Pd", "6c", 0, 0, 0.2458], ["Ga", "3b", 0, 0, 0.5]], "relaxed_in": "r²SCAN", "starting_structure": "a calculated one from the Alexandria database"}, "ground_state": {"method": "r²SCAN", "program": "dft", "energy_above_hull_meV_per_atom": 1, "magnetic_order": "none"}, "notes_on_the_results": {"notes": ["Relaxing moves the nearest atoms: 8 Sc by 0.07 Å inwards on average; 6 Pd by 0.10 Å outwards.", "A learned potential (PET-OMat) gave DFT its first guess, and found no other low minimum by pushing the atoms around this vacancy."]}, "run_times": {"this_property": ["The learned potential PET-OMat, relaxations of a supercell with a vacancy (47 atoms, 1 defect position): 30 s on 16 vCPUs (AMD EPYC).", "r²SCAN relaxation in a fixed cell, 2 runs (3×3×3 k-mesh, 5 steps): 54 s (48 atoms) and 60 s (47 atoms) on 16 vCPUs (AMD EPYC).", "r²SCAN single point, 5 runs: from 36 s (47 atoms, 3×3×3 k-mesh) to 2.2 min (47 atoms, 3×3×3 k-mesh, spin-polarised) on 16 vCPUs, summing to 6.8 min.", "r²SCAN single point (8 atoms, 162 k-points): 13 s on 4 vCPUs (AMD EPYC).", "Together these used 2.5 vCPU-hours.", "Its runs, timed or not, include those on the perfect crystal, but not any shared ones behind its element's energy."]}}